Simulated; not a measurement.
{"material": "amorphous Al₀.₉P₀.₁O₁.₆ on GaN", "family": "amorphous insulators on GaN and silicon carbide", "design": {"channel": "GaN", "host": "Al", "guest": "P", "share": 0.1, "nitrogen": 0}, "what": "one periodic stack of amorphous Al₀.₉P₀.₁O₁.₆ and GaN(0001), with two interfaces", "formula": "Al45Ga120H18N120O89P5", "method": "Quenched from the melt with the learned potential PET-MAD, and partly relaxed in r²SCAN with the channel's inner planes held. The barriers use this stack's line-up, HSE06 edges for the channel, and dielectric-dependent PBE0 edges for the vibrating glass. The channel is two mirrored halves, whose backs are capped with hydrogen and face each other across a gap.", "check_against_measurements": {"summary": "Barriers for holes were compared with 18 photoemission values from three groups, mostly of simple oxides on GaN. A change of insulator within one group's values was 0.63 eV off, against 1.03 eV for predicting no change, but among the metal oxides alone it was hardly better than predicting no change. Barriers for electrons failed the same check (1.6 eV off, no better than no change), and oxynitrides, the interface's own dipole and the other properties are unchecked.", "properties": {"barrier for holes": {"bar": "missed, with an error in a change of 0.63 eV, where 0.5 was allowed and predicting no change gives 1.03", "least_change_taken_as_resolved": "0.65 eV"}}, "failed": {"barrier for electrons": "an error in a change of 1.63 eV, against a bar of 0.50 and 1.60 for predicting no change"}}, "known_limit": "Against 12 measured cases on GaN and SiC, ten of this method's conduction edges were within about 0.8 eV, as often high as low. MgO's was about 3 eV too low, and that of an oxide of Al and Ti 1.5 eV too high. So a change in the barrier for electrons between insulators was no better than predicting none.", "caveats": ["By our own rule, a cell is partly crystallised if its cations' strongest Bragg peak is over half a perfect crystal's. Glassy ones have 0.15 to 0.4 of it, and some lie between.", "The hybrid's gaps of these glasses can miss those of real films by about 2 eV either way. Silica's is 9.9 eV against a measured 8.9 (Afanas'ev and Stesmans, 2000), and MgO's barriers on GaN are 2.3 eV for holes and 0.1 for electrons, against a measured 1.2 and 2.8 (Supardan and colleagues, 2019)."], "against_photoemission": "This very pair wasn't compared. In the check's Al₂O₃ on GaN, the insulator's conduction edge over the channel's valence edge is 0.13 eV above the median of 3 series of measurements (whose values span 0.8 eV), and the barrier for holes is within 0.1 eV of the median of 2 series of measurements (whose values span 0.8 eV). This design may miss by another amount.", "quench_ps": 13.8, "partly_crystallised": false, "strongest_bragg_peak_of_the_cations": 0.207, "barriers_ev": {"electrons": 3.046, "holes": 1.381}, "r2scan_gap_at_one_k_point_ev": 1.506, "largest_force_left_ev_angstrom": 0.063, "structure_from_learned_potential": {"lattice_angstrom": [[9.567, 5.524, 0.0], [-9.567, 5.524, 0.0], [0.0, 0.0, 47.15]], "sites_fractional": [["Ga", 0.9993, 0.4985, 0.5925], ["Ga", 0.1654, 0.8311, 0.5929], ["Ga", 0.9962, 0.9947, 0.594], ["Ga", 0.1668, 0.3301, 0.5951], ["Ga", 0.3325, 0.6657, 0.5945], ["Ga", 0.3307, 0.1619, 0.5967], ["Ga", 0.4997, 0.5001, 0.5934], ["Ga", 0.6655, 0.8281, 0.592], ["Ga", 0.4947, 0.9941, 0.5961], ["Ga", 0.6656, 0.3294, 0.598], ["Ga", 0.8325, 0.6636, 0.5942], ["Ga", 0.8303, 0.159, 0.5944], ["N", 0.1673, 0.6657, 0.5804], ["N", 0.3314, 0.9994, 0.5811], ["N", 0.1643, 0.1619, 0.5824], ["N", 0.3298, 0.4976, 0.5812], ["N", 0.4984, 0.831, 0.5813], ["N", 0.4965, 0.329, 0.583], ["N", 0.6674, 0.6614, 0.5796], ["N", 0.8341, 0.9966, 0.5799], ["N", 0.6634, 0.161, 0.5826], ["N", 0.8296, 0.4958, 0.5816], ["N", 0.9981, 0.8308, 0.581], ["N", 0.9991, 0.3285, 0.582], ["Ga", 0.1672, 0.6667, 0.5393], ["Ga", 0.3337, 0.0007, 0.5399], ["Ga", 0.167, 0.1661, 0.5403], ["Ga", 0.3329, 0.4999, 0.5398], ["Ga", 0.4995, 0.8335, 0.5399], ["Ga", 0.4998, 0.3323, 0.5408], ["Ga", 0.667, 0.6658, 0.5391], ["Ga", 0.8338, 0.0, 0.5392], ["Ga", 0.6659, 0.166, 0.5408], ["Ga", 0.8318, 0.4989, 0.5401], ["Ga", 0.9994, 0.8329, 0.5395], ["Ga", 0.0, 0.3322, 0.54], ["N", 0.0, 0.5, 0.5264], ["N", 0.1667, 0.8333, 0.5264], ["N", 0.0, 0.0, 0.5264], ["N", 0.1667, 0.3333, 0.5264], ["N", 0.3333, 0.6667, 0.5264], ["N", 0.3333, 0.1667, 0.5264], ["N", 0.5, 0.5, 0.5264], ["N", 0.6667, 0.8333, 0.5264], ["N", 0.5, 0.0, 0.5264], ["N", 0.6667, 0.3333, 0.5264], ["N", 0.8333, 0.6667, 0.5264], ["N", 0.8333, 0.1667, 0.5264], ["Ga", 0.0, 0.5, 0.4849], ["Ga", 0.1667, 0.8333, 0.4849], ["Ga", 0.0, 0.0, 0.4849], ["Ga", 0.1667, 0.3333, 0.4849], ["Ga", 0.3333, 0.6667, 0.4849], ["Ga", 0.3333, 0.1667, 0.4849], ["Ga", 0.5, 0.5, 0.4849], ["Ga", 0.6667, 0.8333, 0.4849], ["Ga", 0.5, 0.0, 0.4849], ["Ga", 0.6667, 0.3333, 0.4849], ["Ga", 0.8333, 0.6667, 0.4849], ["Ga", 0.8333, 0.1667, 0.4849], ["N", 0.1667, 0.6667, 0.4713], ["N", 0.3333, 1.0, 0.4713], ["N", 0.1667, 0.1667, 0.4713], ["N", 0.3333, 0.5, 0.4713], ["N", 0.5, 0.8333, 0.4713], ["N", 0.5, 0.3333, 0.4713], ["N", 0.6667, 0.6667, 0.4713], ["N", 0.8333, 1.0, 0.4713], ["N", 0.6667, 0.1667, 0.4713], ["N", 0.8333, 0.5, 0.4713], ["N", 0.0, 0.8333, 0.4713], ["N", 1.0, 0.3333, 0.4713], ["Ga", 0.1667, 0.6667, 0.4298], ["Ga", 0.3333, 1.0, 0.4298], ["Ga", 0.1667, 0.1667, 0.4298], ["Ga", 0.3333, 0.5, 0.4298], ["Ga", 0.5, 0.8333, 0.4298], ["Ga", 0.5, 0.3333, 0.4298], ["Ga", 0.6667, 0.6667, 0.4298], ["Ga", 0.8333, 1.0, 0.4298], ["Ga", 0.6667, 0.1667, 0.4298], ["Ga", 0.8333, 0.5, 0.4298], ["Ga", 0.0, 0.8333, 0.4298], ["Ga", 1.0, 0.3333, 0.4298], ["N", 0.0, 0.5, 0.4162], ["N", 0.1667, 0.8333, 0.4162], ["N", 0.0, 0.0, 0.4162], ["N", 0.1667, 0.3333, 0.4162], ["N", 0.3333, 0.6667, 0.4162], ["N", 0.3333, 0.1667, 0.4162], ["N", 0.5, 0.5, 0.4162], ["N", 0.6667, 0.8333, 0.4162], ["N", 0.5, 0.0, 0.4162], ["N", 0.6667, 0.3333, 0.4162], ["N", 0.8333, 0.6667, 0.4162], ["N", 0.8333, 0.1667, 0.4162], ["Ga", 0.0, 0.5, 0.3747], ["Ga", 0.1667, 0.8333, 0.3747], ["Ga", 0.0, 0.0, 0.3747], ["Ga", 0.1667, 0.3333, 0.3747], ["Ga", 0.3333, 0.6667, 0.3747], ["Ga", 0.3333, 0.1667, 0.3747], ["Ga", 0.5, 0.5, 0.3747], ["Ga", 0.6667, 0.8333, 0.3747], ["Ga", 0.5, 0.0, 0.3747], ["Ga", 0.6667, 0.3333, 0.3747], ["Ga", 0.8333, 0.6667, 0.3747], ["Ga", 0.8333, 0.1667, 0.3747], ["N", 0.1667, 0.6667, 0.3612], ["N", 0.3333, 1.0, 0.3612], ["N", 0.1667, 0.1667, 0.3612], ["N", 0.3333, 0.5, 0.3612], ["N", 0.5, 0.8333, 0.3612], ["N", 0.5, 0.3333, 0.3612], ["N", 0.6667, 0.6667, 0.3612], ["N", 0.8333, 1.0, 0.3612], ["N", 0.6667, 0.1667, 0.3612], ["N", 0.8333, 0.5, 0.3612], ["N", 0.0, 0.8333, 0.3612], ["N", 1.0, 0.3333, 0.3612], ["H", 0.3333, 1.0, 0.3395], ["H", 0.1667, 0.1667, 0.3395], ["H", 0.3333, 0.5, 0.3395], ["H", 0.5, 0.8333, 0.3395], ["H", 0.6667, 0.6667, 0.3395], ["H", 0.6667, 0.1667, 0.3395], ["H", 0.8333, 0.5, 0.3395], ["H", 0.0, 0.8333, 0.3395], ["H", 1.0, 0.3333, 0.3395], ["Ga", 0.0003, 0.4992, 0.001], ["Ga", 0.1635, 0.8304, 0.9964], ["Ga", 0.0043, 0.005, 0.0012], ["Ga", 0.1718, 0.3332, 0.0007], ["Ga", 0.3456, 0.6734, 0.9979], ["Ga", 0.3351, 0.1677, 0.001], ["Ga", 0.4984, 0.5025, 0.9994], ["Ga", 0.6732, 0.8474, 0.9966], ["Ga", 0.5121, 0.0044, 0.9999], ["Ga", 0.67, 0.3398, 0.0078], ["Ga", 0.8283, 0.6737, 0.0012], ["Ga", 0.8388, 0.1727, 0.9982], ["N", 0.1716, 0.6682, 0.0112], ["N", 0.3361, 0.9972, 0.0109], ["N", 0.1709, 0.1685, 0.0157], ["N", 0.3318, 0.5035, 0.0137], ["N", 0.5051, 0.8356, 0.0144], ["N", 0.5013, 0.3354, 0.0142], ["N", 0.6636, 0.6739, 0.013], ["N", 0.8379, 0.0079, 0.0132], ["N", 0.6743, 0.1751, 0.0141], ["N", 0.8362, 0.5086, 0.0147], ["N", 0.002, 0.8354, 0.0132], ["N", 0.0041, 0.3358, 0.0133], ["Ga", 0.169, 0.6678, 0.0539], ["Ga", 0.3333, 0.9986, 0.0539], ["Ga", 0.1667, 0.167, 0.0559], ["Ga", 0.3327, 0.501, 0.0548], ["Ga", 0.5009, 0.8324, 0.0549], ["Ga", 0.4983, 0.3338, 0.056], ["Ga", 0.6656, 0.6684, 0.0545], ["Ga", 0.8331, 0.0003, 0.0546], ["Ga", 0.6678, 0.1658, 0.0559], ["Ga", 0.8354, 0.5029, 0.0563], ["Ga", 0.0012, 0.8341, 0.0548], ["Ga", 0.0005, 0.3329, 0.0548], ["N", 0.0, 0.5, 0.0687], ["N", 0.1667, 0.8333, 0.0687], ["N", 0.0, 0.0, 0.0687], ["N", 0.1667, 0.3333, 0.0687], ["N", 0.3333, 0.6667, 0.0687], ["N", 0.3333, 0.1667, 0.0687], ["N", 0.5, 0.5, 0.0687], ["N", 0.6667, 0.8333, 0.0687], ["N", 0.5, 0.0, 0.0687], ["N", 0.6667, 0.3333, 0.0687], ["N", 0.8333, 0.6667, 0.0687], ["N", 0.8333, 0.1667, 0.0687], ["Ga", 0.0, 0.5, 0.1102], ["Ga", 0.1667, 0.8333, 0.1102], ["Ga", 0.0, 0.0, 0.1102], ["Ga", 0.1667, 0.3333, 0.1102], ["Ga", 0.3333, 0.6667, 0.1102], ["Ga", 0.3333, 0.1667, 0.1102], ["Ga", 0.5, 0.5, 0.1102], ["Ga", 0.6667, 0.8333, 0.1102], ["Ga", 0.5, 0.0, 0.1102], ["Ga", 0.6667, 0.3333, 0.1102], ["Ga", 0.8333, 0.6667, 0.1102], ["Ga", 0.8333, 0.1667, 0.1102], ["N", 0.1667, 0.6667, 0.1237], ["N", 0.3333, 1.0, 0.1237], ["N", 0.1667, 0.1667, 0.1237], ["N", 0.3333, 0.5, 0.1237], ["N", 0.5, 0.8333, 0.1237], ["N", 0.5, 0.3333, 0.1237], ["N", 0.6667, 0.6667, 0.1237], ["N", 0.8333, 1.0, 0.1237], ["N", 0.6667, 0.1667, 0.1237], ["N", 0.8333, 0.5, 0.1237], ["N", 0.0, 0.8333, 0.1237], ["N", 1.0, 0.3333, 0.1237], ["Ga", 0.1667, 0.6667, 0.1652], ["Ga", 0.3333, 1.0, 0.1652], ["Ga", 0.1667, 0.1667, 0.1652], ["Ga", 0.3333, 0.5, 0.1652], ["Ga", 0.5, 0.8333, 0.1652], ["Ga", 0.5, 0.3333, 0.1652], ["Ga", 0.6667, 0.6667, 0.1652], ["Ga", 0.8333, 1.0, 0.1652], ["Ga", 0.6667, 0.1667, 0.1652], ["Ga", 0.8333, 0.5, 0.1652], ["Ga", 0.0, 0.8333, 0.1652], ["Ga", 1.0, 0.3333, 0.1652], ["N", 0.0, 0.5, 0.1788], ["N", 0.1667, 0.8333, 0.1788], ["N", 0.0, 0.0, 0.1788], ["N", 0.1667, 0.3333, 0.1788], ["N", 0.3333, 0.6667, 0.1788], ["N", 0.3333, 0.1667, 0.1788], ["N", 0.5, 0.5, 0.1788], ["N", 0.6667, 0.8333, 0.1788], ["N", 0.5, 0.0, 0.1788], ["N", 0.6667, 0.3333, 0.1788], ["N", 0.8333, 0.6667, 0.1788], ["N", 0.8333, 0.1667, 0.1788], ["Ga", 0.0, 0.5, 0.2203], ["Ga", 0.1667, 0.8333, 0.2203], ["Ga", 0.0, 0.0, 0.2203], ["Ga", 0.1667, 0.3333, 0.2203], ["Ga", 0.3333, 0.6667, 0.2203], ["Ga", 0.3333, 0.1667, 0.2203], ["Ga", 0.5, 0.5, 0.2203], ["Ga", 0.6667, 0.8333, 0.2203], ["Ga", 0.5, 0.0, 0.2203], ["Ga", 0.6667, 0.3333, 0.2203], ["Ga", 0.8333, 0.6667, 0.2203], ["Ga", 0.8333, 0.1667, 0.2203], ["N", 0.1667, 0.6667, 0.2339], ["N", 0.3333, 1.0, 0.2339], ["N", 0.1667, 0.1667, 0.2339], ["N", 0.3333, 0.5, 0.2339], ["N", 0.5, 0.8333, 0.2339], ["N", 0.5, 0.3333, 0.2339], ["N", 0.6667, 0.6667, 0.2339], ["N", 0.8333, 1.0, 0.2339], ["N", 0.6667, 0.1667, 0.2339], ["N", 0.8333, 0.5, 0.2339], ["N", 0.0, 0.8333, 0.2339], ["N", 1.0, 0.3333, 0.2339], ["H", 0.3333, 1.0, 0.2555], ["H", 0.1667, 0.1667, 0.2555], ["H", 0.3333, 0.5, 0.2555], ["H", 0.5, 0.8333, 0.2555], ["H", 0.6667, 0.6667, 0.2555], ["H", 0.6667, 0.1667, 0.2555], ["H", 0.8333, 0.5, 0.2555], ["H", 0.0, 0.8333, 0.2555], ["H", 1.0, 0.3333, 0.2555], ["O", 0.591, 0.1148, 0.8684], ["O", 0.1293, 0.153, 0.6882], ["O", 0.6823, 0.3606, 0.7183], ["O", 0.5007, 0.2122, 0.6808], ["Al", 0.0246, 0.0002, 0.9046], ["O", 0.3594, 0.6439, 0.8205], ["Al", 0.8202, 0.9523, 0.651], ["O", 0.8138, 0.6611, 0.9617], ["O", 0.3113, 0.1715, 0.9626], ["O", 0.1368, 0.6372, 0.6735], ["O", 0.3307, 0.1975, 0.775], ["O", 0.0162, 0.7276, 0.79], ["Al", 0.9215, 0.2998, 0.8247], ["Al", 0.6029, 0.199, 0.835], ["O", 0.3073, 0.518, 0.9146], ["Al", 0.4105, 0.0756, 0.6568], ["O", 0.3008, 0.1313, 0.6373], ["Al", 0.039, 0.043, 0.832], ["O", 0.7509, 0.8806, 0.959], ["O", 0.3182, 0.6564, 0.6345], ["O", 0.4638, 0.4766, 0.963], ["O", 0.7935, 0.5856, 0.8129], ["O", 0.6018, 0.9969, 0.9675], ["O", 0.3019, 0.835, 0.7349], ["Al", 0.2018, 0.8307, 0.9253], ["O", 0.3706, 0.507, 0.6825], ["O", 0.3653, 0.9387, 0.937], ["Al", 0.4439, 0.5812, 0.9389], ["O", 0.914, 0.8964, 0.8147], ["O", 0.8415, 0.121, 0.6322], ["Al", 0.4913, 0.209, 0.7183], ["Al", 0.5885, 0.9557, 0.8782], ["O", 0.8927, 0.6583, 0.8594], ["O", 0.043, 0.8391, 0.6861], ["P", 0.0072, 0.5042, 0.6632], ["Al", 0.7646, 0.0308, 0.9384], ["O", 0.3054, 0.0831, 0.7226], ["O", 0.8752, 0.1656, 0.7291], ["O", 0.6316, 0.8505, 0.8162], ["O", 0.9394, 0.4728, 0.9633], ["O", 0.0022, 0.9859, 0.6376], ["O", 0.8744, 0.9048, 0.7226], ["O", 0.2106, 0.6826, 0.9122], ["O", 0.1847, 0.6324, 0.774], ["O", 0.1713, 0.1513, 0.9197], ["Al", 0.6711, 0.6475, 0.6507], ["Al", 0.4796, 0.9087, 0.7381], ["O", 0.4264, 0.3407, 0.7245], ["O", 0.0161, 0.3724, 0.671], ["Al", 0.2656, 0.2014, 0.7407], ["O", 0.7345, 0.1754, 0.818], ["O", 0.8767, 0.8257, 0.9096], ["O", 0.5943, 0.6035, 0.8476], ["O", 0.8635, 0.0646, 0.6811], ["Al", 0.527, 0.7091, 0.8395], ["P", 0.1777, 0.1666, 0.9516], ["Al", 0.9817, 0.094, 0.7113], ["O", 0.692, 0.8221, 0.6294], ["O", 0.0045, 0.504, 0.6306], ["O", 0.5038, 0.5478, 0.6311], ["O", 0.3154, 0.9194, 0.6786], ["Al", 0.9067, 0.3413, 0.9369], ["Al", 0.1707, 0.1662, 0.653], ["O", 0.7448, 0.9938, 0.8601], ["O", 0.1036, 0.7701, 0.9587], ["Al", 0.7106, 0.1112, 0.7135], ["Al", 0.4791, 0.8813, 0.9425], ["Al", 0.6642, 0.8555, 0.7801], ["Al", 0.3398, 0.5102, 0.6477], ["Al", 0.9879, 0.646, 0.8276], ["O", 0.9591, 0.1533, 0.8274], ["O", 0.054, 0.4177, 0.9151], ["O", 0.8013, 0.0289, 0.7806], ["Al", 0.3521, 0.6452, 0.7829], ["O", 0.6847, 0.3673, 0.8541], ["O", 0.4346, 0.9591, 0.6335], ["O", 0.4103, 0.7082, 0.9593], ["O", 0.4575, 0.1596, 0.8148], ["O", 0.6573, 0.4711, 0.7612], ["Al", 0.0042, 0.8186, 0.6499], ["O", 0.5599, 0.0953, 0.732], ["O", 0.0285, 0.0586, 0.869], ["O", 0.7193, 0.734, 0.7728], ["O", 0.746, 0.7916, 0.6755], ["O", 0.881, 0.4618, 0.7544], ["O", 0.4167, 0.5401, 0.7716], ["Al", 0.9073, 0.1253, 0.8745], ["Al", 0.5743, 0.5735, 0.7584], ["Al", 0.1718, 0.7979, 0.7672], ["O", 0.1654, 0.2928, 0.962], ["O", 0.5878, 0.6369, 0.7225], ["O", 0.8715, 0.4908, 0.674], ["Al", 0.0102, 0.4892, 0.7806], ["O", 0.7283, 0.2067, 0.6822], ["O", 0.161, 0.7374, 0.8397], ["Al", 0.9403, 0.6214, 0.9489], ["O", 0.4956, 0.8149, 0.7672], ["O", 0.7609, 0.2799, 0.916], ["O", 0.6189, 0.9164, 0.7156], ["O", 0.596, 0.6651, 0.9205], ["Al", 0.7455, 0.2833, 0.8804], ["O", 0.2856, 0.9563, 0.7864], ["O", 0.9683, 0.4777, 0.8175], ["O", 0.2058, 0.0872, 0.8197], ["O", 0.8974, 0.0788, 0.9111], ["O", 0.9936, 0.3213, 0.7841], ["O", 0.8401, 0.6879, 0.6341], ["O", 0.4574, 0.7944, 0.8634], ["Al", 0.9516, 0.7323, 0.8925], ["P", 0.766, 0.4786, 0.7401], ["Al", 0.2229, 0.9056, 0.7112], ["O", 0.6529, 0.3066, 0.6354], ["Al", 0.7699, 0.0264, 0.8218], ["O", 0.2094, 0.3301, 0.6345], ["Al", 0.7144, 0.5468, 0.8462], ["O", 0.1163, 0.8848, 0.9009], ["O", 0.1425, 0.8108, 0.6321], ["O", 0.8935, 0.2793, 0.8643], ["Al", 0.2712, 0.7829, 0.6521], ["Al", 0.8604, 0.7448, 0.7953], ["O", 0.8299, 0.6174, 0.7242], ["O", 0.8625, 0.1915, 0.959], ["P", 0.3171, 0.0969, 0.7989], ["O", 0.9215, 0.5951, 0.9137], ["Al", 0.6804, 0.3588, 0.6719], ["Al", 0.9452, 0.1731, 0.7634], ["P", 0.1897, 0.5386, 0.9037], ["Al", 0.8665, 0.2107, 0.6645], ["Al", 0.2775, 0.6873, 0.8491], ["Al", 0.4937, 0.484, 0.6997], ["O", 0.0886, 0.1622, 0.7449], ["O", 0.0474, 0.0288, 0.9627], ["O", 0.609, 0.9432, 0.9151], ["O", 0.1929, 0.5362, 0.8711], ["Al", 0.7522, 0.7484, 0.9368], ["O", 0.0874, 0.8382, 0.7389], ["Al", 0.9443, 0.7927, 0.7177], ["Al", 0.6962, 0.8105, 0.7098], ["O", 0.6253, 0.4987, 0.6748]]}, "structure_after_r2scan": {"lattice_angstrom": [[9.567, 5.524, 0.0], [-9.567, 5.524, 0.0], [0.0, 0.0, 47.15]], "sites_fractional": [["Ga", 0.9985, 0.4985, 0.593], ["Ga", 0.1644, 0.831, 0.5934], ["Ga", 0.9951, 0.9945, 0.5945], ["Ga", 0.1668, 0.3301, 0.5953], ["Ga", 0.3317, 0.6659, 0.5949], ["Ga", 0.3299, 0.1616, 0.597], ["Ga", 0.4991, 0.5004, 0.5938], ["Ga", 0.6646, 0.8283, 0.5924], ["Ga", 0.494, 0.9945, 0.5966], ["Ga", 0.6657, 0.33, 0.5984], ["Ga", 0.8315, 0.6632, 0.5947], ["Ga", 0.8291, 0.1586, 0.5947], ["N", 0.1665, 0.6657, 0.5806], ["N", 0.3305, 0.9992, 0.5813], ["N", 0.1636, 0.1617, 0.5825], ["N", 0.3295, 0.498, 0.5813], ["N", 0.4974, 0.8312, 0.5815], ["N", 0.496, 0.3292, 0.5832], ["N", 0.6668, 0.6617, 0.5798], ["N", 0.8337, 0.9966, 0.58], ["N", 0.6627, 0.1613, 0.5827], ["N", 0.8292, 0.4961, 0.5815], ["N", 0.9972, 0.8308, 0.5812], ["N", 0.9988, 0.329, 0.5824], ["Ga", 0.1672, 0.6668, 0.5396], ["Ga", 0.3336, 0.0007, 0.5402], ["Ga", 0.1668, 0.1659, 0.5404], ["Ga", 0.3329, 0.5001, 0.5399], ["Ga", 0.4993, 0.8337, 0.5401], ["Ga", 0.4998, 0.3323, 0.5411], ["Ga", 0.6671, 0.6659, 0.5393], ["Ga", 0.8339, 1.0, 0.5393], ["Ga", 0.6656, 0.166, 0.541], ["Ga", 0.8315, 0.4991, 0.5403], ["Ga", 0.9993, 0.8329, 0.5398], ["Ga", 1.0, 0.3324, 0.5403], ["N", 0.0, 0.5, 0.5264], ["N", 0.1667, 0.8333, 0.5264], ["N", 0.0, 0.0, 0.5264], ["N", 0.1667, 0.3333, 0.5264], ["N", 0.3333, 0.6667, 0.5264], ["N", 0.3333, 0.1667, 0.5264], ["N", 0.5, 0.5, 0.5264], ["N", 0.6667, 0.8333, 0.5264], ["N", 0.5, 0.0, 0.5264], ["N", 0.6667, 0.3333, 0.5264], ["N", 0.8333, 0.6667, 0.5264], ["N", 0.8333, 0.1667, 0.5264], ["Ga", 0.0, 0.5, 0.4849], ["Ga", 0.1667, 0.8333, 0.4849], ["Ga", 0.0, 0.0, 0.4849], ["Ga", 0.1667, 0.3333, 0.4849], ["Ga", 0.3333, 0.6667, 0.4849], ["Ga", 0.3333, 0.1667, 0.4849], ["Ga", 0.5, 0.5, 0.4849], ["Ga", 0.6667, 0.8333, 0.4849], ["Ga", 0.5, 0.0, 0.4849], ["Ga", 0.6667, 0.3333, 0.4849], ["Ga", 0.8333, 0.6667, 0.4849], ["Ga", 0.8333, 0.1667, 0.4849], ["N", 0.1667, 0.6667, 0.4713], ["N", 0.3333, 1.0, 0.4713], ["N", 0.1667, 0.1667, 0.4713], ["N", 0.3333, 0.5, 0.4713], ["N", 0.5, 0.8333, 0.4713], ["N", 0.5, 0.3333, 0.4713], ["N", 0.6667, 0.6667, 0.4713], ["N", 0.8333, 1.0, 0.4713], ["N", 0.6667, 0.1667, 0.4713], ["N", 0.8333, 0.5, 0.4713], ["N", 0.0, 0.8333, 0.4713], ["N", 1.0, 0.3333, 0.4713], ["Ga", 0.1667, 0.6667, 0.4298], ["Ga", 0.3333, 1.0, 0.4298], ["Ga", 0.1667, 0.1667, 0.4298], ["Ga", 0.3333, 0.5, 0.4298], ["Ga", 0.5, 0.8333, 0.4298], ["Ga", 0.5, 0.3333, 0.4298], ["Ga", 0.6667, 0.6667, 0.4298], ["Ga", 0.8333, 1.0, 0.4298], ["Ga", 0.6667, 0.1667, 0.4298], ["Ga", 0.8333, 0.5, 0.4298], ["Ga", 0.0, 0.8333, 0.4298], ["Ga", 1.0, 0.3333, 0.4298], ["N", 0.0, 0.5, 0.4162], ["N", 0.1667, 0.8333, 0.4162], ["N", 0.0, 0.0, 0.4162], ["N", 0.1667, 0.3333, 0.4162], ["N", 0.3333, 0.6667, 0.4162], ["N", 0.3333, 0.1667, 0.4162], ["N", 0.5, 0.5, 0.4162], ["N", 0.6667, 0.8333, 0.4162], ["N", 0.5, 0.0, 0.4162], ["N", 0.6667, 0.3333, 0.4162], ["N", 0.8333, 0.6667, 0.4162], ["N", 0.8333, 0.1667, 0.4162], ["Ga", 0.0, 0.5, 0.3747], ["Ga", 0.1667, 0.8333, 0.3747], ["Ga", 0.0, 0.0, 0.3747], ["Ga", 0.1667, 0.3333, 0.3747], ["Ga", 0.3333, 0.6667, 0.3747], ["Ga", 0.3333, 0.1667, 0.3747], ["Ga", 0.5, 0.5, 0.3747], ["Ga", 0.6667, 0.8333, 0.3747], ["Ga", 0.5, 0.0, 0.3747], ["Ga", 0.6667, 0.3333, 0.3747], ["Ga", 0.8333, 0.6667, 0.3747], ["Ga", 0.8333, 0.1667, 0.3747], ["N", 0.1667, 0.6667, 0.3612], ["N", 0.3333, 1.0, 0.3612], ["N", 0.1667, 0.1667, 0.3612], ["N", 0.3333, 0.5, 0.3612], ["N", 0.5, 0.8333, 0.3612], ["N", 0.5, 0.3333, 0.3612], ["N", 0.6667, 0.6667, 0.3612], ["N", 0.8333, 1.0, 0.3612], ["N", 0.6667, 0.1667, 0.3612], ["N", 0.8333, 0.5, 0.3612], ["N", 0.0, 0.8333, 0.3612], ["N", 1.0, 0.3333, 0.3612], ["H", 0.3333, 1.0, 0.3395], ["H", 0.1667, 0.1667, 0.3395], ["H", 0.3333, 0.5, 0.3395], ["H", 0.5, 0.8333, 0.3395], ["H", 0.6667, 0.6667, 0.3395], ["H", 0.6667, 0.1667, 0.3395], ["H", 0.8333, 0.5, 0.3395], ["H", 0.0, 0.8333, 0.3395], ["H", 1.0, 0.3333, 0.3395], ["Ga", 0.0003, 0.4989, 0.0012], ["Ga", 0.1639, 0.8296, 0.9967], ["Ga", 0.0037, 0.0043, 0.0009], ["Ga", 0.1715, 0.3325, 0.0009], ["Ga", 0.346, 0.6719, 0.9983], ["Ga", 0.3352, 0.1676, 0.0011], ["Ga", 0.4994, 0.5023, 0.9995], ["Ga", 0.6718, 0.8495, 0.9958], ["Ga", 0.5106, 0.0023, 0.9999], ["Ga", 0.6707, 0.3399, 0.007], ["Ga", 0.8279, 0.6738, 0.0009], ["Ga", 0.8382, 0.1719, 0.998], ["N", 0.1718, 0.6673, 0.0115], ["N", 0.3361, 0.9972, 0.0111], ["N", 0.1706, 0.1678, 0.0157], ["N", 0.3322, 0.5022, 0.0137], ["N", 0.5037, 0.8345, 0.0148], ["N", 0.5017, 0.3349, 0.0142], ["N", 0.6639, 0.6749, 0.0128], ["N", 0.8378, 0.0076, 0.0131], ["N", 0.6735, 0.1744, 0.0138], ["N", 0.8363, 0.5089, 0.0146], ["N", 0.002, 0.8353, 0.0131], ["N", 0.0038, 0.3352, 0.0134], ["Ga", 0.169, 0.6676, 0.0539], ["Ga", 0.3333, 0.9985, 0.0539], ["Ga", 0.1665, 0.1668, 0.0559], ["Ga", 0.3327, 0.5009, 0.0547], ["Ga", 0.5008, 0.8323, 0.055], ["Ga", 0.4985, 0.3338, 0.0558], ["Ga", 0.6657, 0.6689, 0.0541], ["Ga", 0.833, 0.0001, 0.0543], ["Ga", 0.6678, 0.1659, 0.0556], ["Ga", 0.8351, 0.5029, 0.0561], ["Ga", 0.0009, 0.8341, 0.0546], ["Ga", 0.0005, 0.3328, 0.0547], ["N", 0.0, 0.5, 0.0687], ["N", 0.1667, 0.8333, 0.0687], ["N", 0.0, 0.0, 0.0687], ["N", 0.1667, 0.3333, 0.0687], ["N", 0.3333, 0.6667, 0.0687], ["N", 0.3333, 0.1667, 0.0687], ["N", 0.5, 0.5, 0.0687], ["N", 0.6667, 0.8333, 0.0687], ["N", 0.5, 0.0, 0.0687], ["N", 0.6667, 0.3333, 0.0687], ["N", 0.8333, 0.6667, 0.0687], ["N", 0.8333, 0.1667, 0.0687], ["Ga", 0.0, 0.5, 0.1102], ["Ga", 0.1667, 0.8333, 0.1102], ["Ga", 0.0, 0.0, 0.1102], ["Ga", 0.1667, 0.3333, 0.1102], ["Ga", 0.3333, 0.6667, 0.1102], ["Ga", 0.3333, 0.1667, 0.1102], ["Ga", 0.5, 0.5, 0.1102], ["Ga", 0.6667, 0.8333, 0.1102], ["Ga", 0.5, 0.0, 0.1102], ["Ga", 0.6667, 0.3333, 0.1102], ["Ga", 0.8333, 0.6667, 0.1102], ["Ga", 0.8333, 0.1667, 0.1102], ["N", 0.1667, 0.6667, 0.1237], ["N", 0.3333, 1.0, 0.1237], ["N", 0.1667, 0.1667, 0.1237], ["N", 0.3333, 0.5, 0.1237], ["N", 0.5, 0.8333, 0.1237], ["N", 0.5, 0.3333, 0.1237], ["N", 0.6667, 0.6667, 0.1237], ["N", 0.8333, 1.0, 0.1237], ["N", 0.6667, 0.1667, 0.1237], ["N", 0.8333, 0.5, 0.1237], ["N", 0.0, 0.8333, 0.1237], ["N", 1.0, 0.3333, 0.1237], ["Ga", 0.1667, 0.6667, 0.1652], ["Ga", 0.3333, 1.0, 0.1652], ["Ga", 0.1667, 0.1667, 0.1652], ["Ga", 0.3333, 0.5, 0.1652], ["Ga", 0.5, 0.8333, 0.1652], ["Ga", 0.5, 0.3333, 0.1652], ["Ga", 0.6667, 0.6667, 0.1652], ["Ga", 0.8333, 1.0, 0.1652], ["Ga", 0.6667, 0.1667, 0.1652], ["Ga", 0.8333, 0.5, 0.1652], ["Ga", 0.0, 0.8333, 0.1652], ["Ga", 1.0, 0.3333, 0.1652], ["N", 0.0, 0.5, 0.1788], ["N", 0.1667, 0.8333, 0.1788], ["N", 0.0, 0.0, 0.1788], ["N", 0.1667, 0.3333, 0.1788], ["N", 0.3333, 0.6667, 0.1788], ["N", 0.3333, 0.1667, 0.1788], ["N", 0.5, 0.5, 0.1788], ["N", 0.6667, 0.8333, 0.1788], ["N", 0.5, 0.0, 0.1788], ["N", 0.6667, 0.3333, 0.1788], ["N", 0.8333, 0.6667, 0.1788], ["N", 0.8333, 0.1667, 0.1788], ["Ga", 0.0, 0.5, 0.2203], ["Ga", 0.1667, 0.8333, 0.2203], ["Ga", 0.0, 0.0, 0.2203], ["Ga", 0.1667, 0.3333, 0.2203], ["Ga", 0.3333, 0.6667, 0.2203], ["Ga", 0.3333, 0.1667, 0.2203], ["Ga", 0.5, 0.5, 0.2203], ["Ga", 0.6667, 0.8333, 0.2203], ["Ga", 0.5, 0.0, 0.2203], ["Ga", 0.6667, 0.3333, 0.2203], ["Ga", 0.8333, 0.6667, 0.2203], ["Ga", 0.8333, 0.1667, 0.2203], ["N", 0.1667, 0.6667, 0.2339], ["N", 0.3333, 1.0, 0.2339], ["N", 0.1667, 0.1667, 0.2339], ["N", 0.3333, 0.5, 0.2339], ["N", 0.5, 0.8333, 0.2339], ["N", 0.5, 0.3333, 0.2339], ["N", 0.6667, 0.6667, 0.2339], ["N", 0.8333, 1.0, 0.2339], ["N", 0.6667, 0.1667, 0.2339], ["N", 0.8333, 0.5, 0.2339], ["N", 0.0, 0.8333, 0.2339], ["N", 1.0, 0.3333, 0.2339], ["H", 0.3333, 1.0, 0.2555], ["H", 0.1667, 0.1667, 0.2555], ["H", 0.3333, 0.5, 0.2555], ["H", 0.5, 0.8333, 0.2555], ["H", 0.6667, 0.6667, 0.2555], ["H", 0.6667, 0.1667, 0.2555], ["H", 0.8333, 0.5, 0.2555], ["H", 0.0, 0.8333, 0.2555], ["H", 1.0, 0.3333, 0.2555], ["O", 0.5922, 0.1164, 0.8692], ["O", 0.1253, 0.1525, 0.6881], ["O", 0.6795, 0.3606, 0.7186], ["O", 0.499, 0.2113, 0.6811], ["Al", 0.0279, 0.0019, 0.9047], ["O", 0.36, 0.646, 0.8211], ["Al", 0.8163, 0.9514, 0.6515], ["O", 0.8131, 0.6581, 0.9615], ["O", 0.3116, 0.1714, 0.9627], ["O", 0.1335, 0.6366, 0.6739], ["O", 0.3303, 0.1965, 0.7755], ["O", 0.0156, 0.7269, 0.7905], ["Al", 0.9212, 0.3013, 0.8254], ["Al", 0.603, 0.2006, 0.8358], ["O", 0.3112, 0.5154, 0.915], ["Al", 0.4073, 0.0741, 0.6575], ["O", 0.2991, 0.1314, 0.6376], ["Al", 0.0398, 0.0428, 0.8321], ["O", 0.7572, 0.8805, 0.9588], ["O", 0.3147, 0.6553, 0.6349], ["O", 0.4671, 0.4737, 0.9631], ["O", 0.7923, 0.5868, 0.8135], ["O", 0.6066, 0.9883, 0.9689], ["O", 0.3011, 0.8343, 0.7354], ["Al", 0.2055, 0.8301, 0.9271], ["O", 0.3698, 0.5085, 0.6829], ["O", 0.3643, 0.9337, 0.9423], ["Al", 0.4486, 0.5787, 0.9389], ["O", 0.9147, 0.8969, 0.815], ["O", 0.8383, 0.1199, 0.6324], ["Al", 0.489, 0.2086, 0.7187], ["Al", 0.5897, 0.9575, 0.8786], ["O", 0.8939, 0.6597, 0.8599], ["O", 0.0394, 0.8375, 0.6864], ["P", 0.0025, 0.5062, 0.6632], ["Al", 0.7681, 0.0292, 0.9382], ["O", 0.3035, 0.0829, 0.7229], ["O", 0.8732, 0.165, 0.7295], ["O", 0.6321, 0.8515, 0.8168], ["O", 0.9366, 0.4695, 0.9637], ["O", 0.9999, 0.9855, 0.6376], ["O", 0.873, 0.9046, 0.7227], ["O", 0.2239, 0.6869, 0.9142], ["O", 0.1838, 0.6324, 0.7747], ["O", 0.1737, 0.1541, 0.9198], ["Al", 0.6686, 0.6466, 0.6514], ["Al", 0.4785, 0.9088, 0.7389], ["O", 0.4232, 0.3397, 0.7247], ["O", 0.0125, 0.3734, 0.6691], ["Al", 0.2641, 0.2006, 0.7414], ["O", 0.7345, 0.1762, 0.8189], ["O", 0.883, 0.8263, 0.9097], ["O", 0.5944, 0.6052, 0.8488], ["O", 0.8604, 0.0642, 0.6812], ["Al", 0.5274, 0.7105, 0.8401], ["P", 0.1789, 0.1678, 0.9516], ["Al", 0.9796, 0.0938, 0.7116], ["O", 0.6884, 0.823, 0.6298], ["O", 0.9958, 0.5155, 0.6308], ["O", 0.5024, 0.5479, 0.6315], ["O", 0.3128, 0.9181, 0.6791], ["Al", 0.9088, 0.3407, 0.937], ["Al", 0.169, 0.1666, 0.6532], ["O", 0.7455, 0.9941, 0.8608], ["O", 0.1009, 0.7663, 0.9596], ["Al", 0.7083, 0.1108, 0.7139], ["Al", 0.4814, 0.8773, 0.9434], ["Al", 0.6645, 0.8569, 0.7808], ["Al", 0.3385, 0.5103, 0.6482], ["Al", 0.9882, 0.6469, 0.8281], ["O", 0.9589, 0.1538, 0.8286], ["O", 0.0599, 0.4223, 0.9164], ["O", 0.8015, 0.03, 0.7814], ["Al", 0.3513, 0.6461, 0.7835], ["O", 0.6857, 0.369, 0.8548], ["O", 0.4337, 0.9601, 0.634], ["O", 0.4162, 0.705, 0.9601], ["O", 0.4576, 0.1587, 0.8153], ["O", 0.6544, 0.4708, 0.7616], ["Al", 0.0018, 0.8185, 0.6504], ["O", 0.5578, 0.0951, 0.7324], ["O", 0.0304, 0.0572, 0.8692], ["O", 0.7193, 0.7353, 0.7733], ["O", 0.7409, 0.791, 0.6759], ["O", 0.877, 0.4596, 0.7551], ["O", 0.4163, 0.5413, 0.7724], ["Al", 0.9102, 0.1262, 0.8742], ["Al", 0.5738, 0.5752, 0.7592], ["Al", 0.1708, 0.7972, 0.7678], ["O", 0.1671, 0.2939, 0.9622], ["O", 0.586, 0.6369, 0.7231], ["O", 0.8691, 0.4914, 0.6755], ["Al", 0.0084, 0.4889, 0.7811], ["O", 0.7271, 0.2071, 0.6827], ["O", 0.1601, 0.7383, 0.8408], ["Al", 0.9395, 0.6184, 0.9488], ["O", 0.4956, 0.8165, 0.768], ["O", 0.7626, 0.2836, 0.9166], ["O", 0.617, 0.9163, 0.7161], ["O", 0.5999, 0.6656, 0.9206], ["Al", 0.7471, 0.2856, 0.8809], ["O", 0.2862, 0.9553, 0.7869], ["O", 0.9683, 0.4787, 0.8181], ["O", 0.2061, 0.0859, 0.8201], ["O", 0.8998, 0.0791, 0.9111], ["O", 0.9922, 0.321, 0.7847], ["O", 0.8376, 0.6886, 0.6345], ["O", 0.4581, 0.7966, 0.864], ["Al", 0.9606, 0.7353, 0.8925], ["P", 0.7635, 0.4782, 0.7407], ["Al", 0.2223, 0.9051, 0.7121], ["O", 0.6566, 0.3108, 0.6358], ["Al", 0.7698, 0.0277, 0.8223], ["O", 0.2096, 0.3308, 0.6346], ["Al", 0.7147, 0.5488, 0.8468], ["O", 0.1243, 0.8866, 0.9022], ["O", 0.1418, 0.8135, 0.6326], ["O", 0.8953, 0.2809, 0.8652], ["Al", 0.2678, 0.7822, 0.6527], ["Al", 0.8605, 0.7454, 0.7958], ["O", 0.8291, 0.6177, 0.725], ["O", 0.8631, 0.19, 0.959], ["P", 0.3173, 0.096, 0.7993], ["O", 0.932, 0.5985, 0.9136], ["Al", 0.6785, 0.3591, 0.6729], ["Al", 0.9441, 0.1736, 0.7638], ["P", 0.196, 0.541, 0.9046], ["Al", 0.8629, 0.2096, 0.6646], ["Al", 0.2781, 0.6896, 0.8496], ["Al", 0.4913, 0.4842, 0.7005], ["O", 0.0871, 0.1621, 0.7451], ["O", 0.0485, 0.03, 0.9626], ["O", 0.6088, 0.9452, 0.9158], ["O", 0.1961, 0.5404, 0.8721], ["Al", 0.7567, 0.7487, 0.9365], ["O", 0.0864, 0.8382, 0.7394], ["Al", 0.9434, 0.7925, 0.7183], ["Al", 0.6945, 0.8103, 0.7105], ["O", 0.6222, 0.4982, 0.6754]]}, "definitions": "The barrier for holes is the channel's valence edge less the insulator's, and that for electrons is the insulator's conduction edge less the channel's. By our own rule, the glass's valence edge passes over one filled level for every 20 anions, which in oxides usually puts it 0.2 to 0.7 eV under the highest, and with nitrogen can put it further. Its conduction edge passes over up to as many empty levels that are spread over fewer than ten atoms.", "run_times": ["r²SCAN and HSE06 on the channel's crystal (4 atoms): 11 s on 16 vCPUs (Intel Xeon).", "melt, quench and vibrations of the glass with PET-MAD, 6 runs (125 atoms): 2,635 to 2,903 s each on 4 vCPUs (AMD EPYC).", "r²SCAN relaxation of the glass in the DFT code, 6 runs (125 atoms): 137 to 441 s each on 16 vCPUs (AMD EPYC, Intel Xeon).", "levels of the glass in the DFT code, once with HSE06 and twice with dielectric-dependent PBE0, 6 runs (125 atoms): 183 to 365 s each on 16 vCPUs (AMD EPYC, Intel Xeon).", "melt and quench of the insulator on the channel with PET-MAD, 10 runs (307 atoms): 667 to 1,964 s each on 16 vCPUs (AMD EPYC, Intel Xeon).", "r²SCAN relaxation of the stack in the DFT code, 10 runs (397 atoms): 313 to 901 s each on 16 vCPUs (AMD EPYC, Intel Xeon)."]}